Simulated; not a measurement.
{"material": "Fddd TiGe₂(111) on Fm-3m ThP(100)", "family": "joints between two conductors", "design": {"substrate": "ThP", "film": "TiGe2", "fit": 1}, "method": "One abrupt interface between two stoichiometric slabs in vacuum, at 0 K, with the film strained to the substrate. Indices are on the axes of each space group's standard setting. Each crystal was relaxed beforehand in r²SCAN+rVV10 in VASP. The learned potential PET-MAD ranked its faces and endings, and with D3 chose the arrangement, and but for magnetic metals and some other magnets set the film's thinning and inner displacements and each slab's far face, which DFT holds as they are. r²SCAN+rVV10 in our DFT code (PAW, 480 eV, dipole correction) relaxed up to 6 Å on each side of the interface, and the same atoms of each slab alone, for up to three pairs of endings. The values are those of the pair with the highest work of separation less the cost of its two cuts, which is the potential's less what the bare slabs gain in DFT.", "check_against_measurements": {"summary": "The works were compared with published values for 30 pairs. The 6 pairs of solid elements, whose values rest on estimated surface energies, were 0.27 J/m² off (root mean square), but the 24 of a metal on a carbide, nitride or boride, mostly measured as liquid drops and then raised by 28% (the median by which the solid metals' calculated surface energies exceed their liquids' measured surface tensions), were 1.3 J/m² too high on average, and their differences hardly beat predicting none (1.15 against 1.26 J/m²). The work functions of 41 faces, nearly all of elements, were 0.31 eV off, and 0.11 eV too low on average. Works between other compounds, and the distance, are unchecked. About a fifth of the library was added after this comparison: most of its magnets, ordered alloys and semimetals, every crystal of over 24 atoms, and those with Pr, Nd or a noble gas.", "properties": {"work of separation": {"bar": "missed, with an error in a change of 1.18 J/m², against a bar of 0.45 and 1.44 for predicting no change", "least_change_taken_as_resolved": "1.45 J/m²"}, "contact potential": {"bar": "missed, with an error in a change of 0.41 eV, against a bar of 0.30 and 0.82 for predicting no change", "least_change_taken_as_resolved": "0.45 eV"}}}, "warnings": ["Nothing tests how far the two crystals would react in time, or whether this interface could be grown. Other faces, endings or oxygen contents can give very different values."], "substrate": {"formula": "ThP", "space_group": "Fm-3m", "lattice_lengths_A": [5.854, 5.854, 5.854], "face": "(100)", "cells_in_the_ending": 1, "outer_planes_before_relaxing": "ThP, ThP at 2.9 Å", "on_the_relaxed_bare_face": "each element's outermost atom lies at a depth of 0.0 Å for P and 0.2 Å for Th", "bare_work_function_eV": 2.9}, "film": {"formula": "TiGe2", "space_group": "Fddd", "lattice_lengths_A": [5.016, 8.589, 8.74], "face": "(111)", "cells_in_the_ending": 1, "outer_planes_before_relaxing": "Ge, Ge at 1.0 Å, Ti at 1.3 Å, Ti at 2.3 Å", "on_the_relaxed_bare_face": "each element's outermost atom lies at a depth of 0.0 Å for Ge and 1.0 Å for Ti", "note": "The lattice lengths are the unstrained crystal's, and the bare levels the strained film's.", "bare_work_function_eV": 4.48}, "fit": "4 cells of TiGe₂(111) on 6 of ThP(100), with [2-1-1] along [011], in 102.8 Å² and 120 atoms; the film is strained by +4.7% and +1.2% in the plane and −1.0% along its normal", "values": {"work_of_separation_J_per_m2": 1.57, "shortest_distance_across_A": 2.43, "contact_potential_eV": 1.58}, "standard_errors": {}, "definitions": {"work_of_separation_J_per_m2": "The energy to part the interface into two relaxed slabs, with the film still strained.", "shortest_distance_across_A": "The shortest distance between an atom of the substrate and one of the film.", "contact_potential_eV": "The film's work function less the substrate's, on the bare faces that join."}, "search": ["the learned potential PET-MAD, with D3's dispersion, relaxed 32 placings, and has a work of separation of 1.50 J/m² for this one", "ThP ends, before relaxing and in one cell of its face, in ThP, ThP at 2.9 Å", "TiGe₂ ends, before relaxing and in one cell of its face, in Ge, Ge at 1.0 Å, Ti at 1.3 Å, Ti at 2.3 Å"], "other_endings": [], "bonding": "shortest distance across 2.43 Å (Ge–P, the film's atom first); contacts within 1.17 times their covalent radii and 0.7 Å of both atoms' shortest: Ge–P 1.9 per nm² at 2.43–2.61 Å, Ge–Th 10.7 per nm² at 2.99–3.52 Å, Ti–Th 3.9 per nm² at 3.38–3.69 Å", "structure": {"cell_A": [[8.279, 0.0, 0.0], [0.0, 12.419, 0.0], [0.0, 0.0, 35.84]], "symbols": "Th P Th P Th P Th P Th P Th P Th P Th P Th P Th P Th P Th P Th P Th P Th P Th P Th P Th P Th P Th P Th P Th P Th P Th P Ge Ge Ti Ti Ge Ge Ge Ge Ti Ti Ge Ge Ge Ge Ti Ti Ge Ge Ge Ge Ti Ti Ge Ge Ge Ge Ti Ti Ge Ge Ge Ge Ti Ti Ge Ge Ge Ge Ti Ti Ge Ge Ge Ge Ti Ti Ge Ge Ge Ge Ti Ti Ge Ge Ge Ge Ti Ti Ge Ge Ge Ge Ti Ti Ge Ge Ge Ge Ti Ti Ge Ge", "substrate_atoms": 48, "positions_from_the_learned_potential_A": [[2.08, 2.07, 7.26], [0.01, 12.42, 7.06], [0.0, 0.0, 10.05], [2.07, 2.07, 10.04], [2.05, 2.07, 12.94], [0.0, 12.41, 13.03], [0.02, 0.01, 16.01], [2.07, 2.09, 15.83], [2.08, 6.21, 7.26], [0.01, 4.14, 7.06], [0.0, 4.14, 10.05], [2.07, 6.21, 10.04], [2.08, 6.21, 12.93], [8.27, 4.15, 13.02], [8.26, 4.13, 15.99], [2.06, 6.21, 15.81], [2.08, 10.35, 7.26], [0.01, 8.28, 7.06], [0.0, 8.28, 10.05], [2.07, 10.35, 10.04], [2.08, 10.35, 12.86], [0.0, 8.29, 13.0], [0.05, 8.31, 15.93], [2.04, 10.4, 15.67], [6.22, 2.07, 7.26], [4.15, 12.42, 7.06], [4.14, 0.0, 10.05], [6.21, 2.07, 10.04], [6.22, 2.06, 12.92], [4.14, 0.0, 13.01], [4.11, 0.02, 15.97], [6.19, 2.06, 15.8], [6.22, 6.21, 7.26], [4.15, 4.14, 7.06], [4.14, 4.14, 10.05], [6.21, 6.21, 10.04], [6.21, 6.23, 12.93], [4.15, 4.14, 12.97], [4.18, 4.11, 15.85], [6.2, 6.2, 15.82], [6.22, 10.35, 7.26], [4.15, 8.28, 7.06], [4.14, 8.28, 10.05], [6.21, 10.35, 10.04], [6.2, 10.35, 12.97], [4.14, 8.28, 13.07], [4.12, 8.28, 16.12], [6.21, 10.34, 15.88], [5.41, 3.54, 28.78], [5.27, 6.22, 28.18], [7.63, 4.99, 27.77], [6.92, 1.89, 26.88], [5.21, 3.98, 26.37], [0.24, 3.92, 25.6], [6.89, 6.01, 25.27], [6.05, 2.89, 24.24], [4.34, 4.96, 23.99], [7.68, 4.96, 22.99], [5.95, 6.93, 22.61], [5.0, 3.91, 21.73], [7.52, 3.0, 21.28], [6.77, 5.92, 20.18], [0.94, 4.96, 20.2], [4.35, 4.99, 19.26], [6.49, 3.63, 18.57], [6.37, 7.42, 18.02], [5.41, 9.75, 28.78], [5.27, 0.01, 28.18], [7.63, 11.2, 27.77], [6.92, 8.1, 26.88], [5.21, 10.19, 26.37], [0.24, 10.13, 25.6], [6.89, 12.22, 25.27], [6.05, 9.1, 24.24], [4.34, 11.17, 23.99], [7.67, 11.19, 23.0], [5.9, 0.74, 22.7], [5.0, 10.16, 21.69], [7.5, 9.12, 21.43], [6.78, 12.18, 20.49], [0.88, 11.05, 20.17], [4.28, 11.16, 19.2], [6.64, 10.01, 18.85], [6.22, 0.7, 18.12], [1.27, 6.64, 28.78], [1.13, 9.32, 28.18], [3.49, 8.09, 27.77], [2.78, 5.0, 26.88], [1.07, 7.08, 26.37], [4.38, 7.02, 25.6], [2.75, 9.12, 25.27], [1.91, 6.0, 24.24], [0.2, 8.06, 23.99], [3.55, 8.07, 23.0], [1.77, 10.06, 22.72], [0.86, 7.02, 21.74], [3.36, 6.01, 21.39], [2.64, 9.05, 20.53], [5.02, 7.99, 20.18], [0.22, 8.17, 19.3], [2.52, 6.97, 18.74], [2.2, 9.86, 18.04], [1.27, 0.43, 28.78], [1.13, 3.11, 28.18], [3.49, 1.88, 27.77], [2.78, 11.21, 26.88], [1.07, 0.87, 26.37], [4.38, 0.81, 25.6], [2.75, 2.91, 25.27], [1.91, 12.21, 24.24], [0.2, 1.85, 23.99], [3.51, 1.86, 22.97], [1.8, 3.83, 22.59], [0.87, 0.81, 21.69], [3.37, 12.32, 21.27], [2.58, 2.75, 20.17], [5.1, 1.83, 20.2], [0.11, 1.78, 19.2], [2.25, 0.36, 18.56], [2.17, 4.31, 18.06]], "relaxed_positions_A": [[2.08, 2.07, 7.26], [0.01, 12.42, 7.06], [0.0, 0.0, 10.05], [2.07, 2.07, 10.04], [2.07, 2.06, 12.92], [0.01, 12.41, 13.06], [0.05, 0.01, 16.08], [2.09, 2.08, 15.78], [2.08, 6.21, 7.26], [0.01, 4.14, 7.06], [0.0, 4.14, 10.05], [2.07, 6.21, 10.04], [2.09, 6.21, 12.91], [8.28, 4.14, 13.05], [8.28, 4.11, 16.03], [2.07, 6.2, 15.77], [2.08, 10.35, 7.26], [0.01, 8.28, 7.06], [0.0, 8.28, 10.05], [2.07, 10.35, 10.04], [2.09, 10.34, 12.86], [0.02, 8.28, 13.01], [0.04, 8.3, 15.94], [2.05, 10.37, 15.65], [6.22, 2.07, 7.26], [4.15, 12.42, 7.06], [4.14, 0.0, 10.05], [6.21, 2.07, 10.04], [6.23, 2.05, 12.91], [4.15, -0.01, 13.03], [4.14, -0.01, 15.99], [6.2, 2.04, 15.76], [6.22, 6.21, 7.26], [4.15, 4.14, 7.06], [4.14, 4.14, 10.05], [6.21, 6.21, 10.04], [6.22, 6.23, 12.92], [4.16, 4.13, 13.0], [4.18, 4.09, 15.93], [6.2, 6.19, 15.78], [6.22, 10.35, 7.26], [4.15, 8.28, 7.06], [4.14, 8.28, 10.05], [6.21, 10.35, 10.04], [6.22, 10.34, 12.92], [4.15, 8.28, 13.1], [4.12, 8.28, 16.18], [6.22, 10.31, 15.8], [5.36, 3.55, 28.84], [5.22, 6.23, 28.24], [7.58, 5.0, 27.83], [6.87, 1.91, 26.94], [5.17, 3.99, 26.43], [0.2, 3.93, 25.66], [6.85, 6.03, 25.33], [6.01, 2.91, 24.3], [4.29, 4.97, 24.05], [7.67, 4.98, 23.06], [5.94, 6.94, 22.61], [5.0, 3.93, 21.79], [7.48, 3.0, 21.36], [6.76, 5.93, 20.21], [0.9, 4.96, 20.26], [4.32, 4.96, 19.34], [6.45, 3.6, 18.59], [6.38, 7.44, 18.06], [5.36, 9.76, 28.84], [5.22, 0.02, 28.24], [7.58, 11.21, 27.83], [6.87, 8.11, 26.94], [5.17, 10.2, 26.43], [0.2, 10.14, 25.66], [6.85, 12.24, 25.33], [6.01, 9.12, 24.3], [4.29, 11.18, 24.05], [7.65, 11.2, 23.06], [5.87, 0.74, 22.71], [5.03, 10.15, 21.75], [7.5, 9.16, 21.46], [6.76, 12.18, 20.5], [0.86, 11.08, 20.23], [4.28, 11.21, 19.29], [6.6, 10.02, 18.81], [6.24, 0.77, 18.14], [1.22, 6.66, 28.84], [1.08, 9.34, 28.24], [3.44, 8.11, 27.83], [2.73, 5.01, 26.94], [1.03, 7.1, 26.43], [4.34, 7.04, 25.66], [2.71, 9.13, 25.33], [1.87, 6.01, 24.3], [0.15, 8.08, 24.05], [3.53, 8.09, 23.05], [1.75, 10.05, 22.73], [0.87, 7.05, 21.78], [3.34, 6.05, 21.44], [2.64, 9.09, 20.52], [4.99, 8.0, 20.19], [0.24, 8.21, 19.31], [2.48, 6.89, 18.8], [2.18, 10.0, 18.05], [1.22, 0.45, 28.84], [1.08, 3.13, 28.24], [3.44, 1.9, 27.83], [2.73, 11.22, 26.94], [1.03, 0.89, 26.43], [4.34, 0.83, 25.66], [2.71, 2.92, 25.33], [1.87, 12.22, 24.3], [0.15, 1.87, 24.05], [3.5, 1.88, 23.04], [1.78, 3.84, 22.61], [0.89, 0.82, 21.77], [3.35, 12.29, 21.36], [2.56, 2.76, 20.23], [5.05, 1.85, 20.24], [0.1, 1.81, 19.3], [2.22, 0.35, 18.56], [2.16, 4.27, 18.14]], "largest_force_eV_per_A": 0.039}, "run_times": ["structure search with the learned potential PET-MAD and D3 (120 atoms): 147 s on 16 vCPUs (AMD EPYC).", "r²SCAN+rVV10 relaxation of a slab in our DFT code, 3 runs (48 to 120 atoms): 39 to 355 s each on 16 vCPUs (Intel Xeon).", "r²SCAN+rVV10 single point of a slab in our DFT code, 3 runs (48 to 120 atoms): 41 to 365 s each on 16 vCPUs (AMD EPYC, Intel Xeon)."]}